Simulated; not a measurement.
{"formula": "LiAl(SO4)2", "space_group": "C2/m", "property": "effective masses", "method": {"name": "r²SCAN without spin–orbit coupling or phonons, as the bare bands' conductivity masses, averaged over each edge's carriers at 300 K", "program": "The DFT code and BoltzTraP2 26.3.1", "known_error": "In our tests against HSE06 with spin–orbit coupling, r²SCAN's mean masses were 8% off for the electrons of 12 semiconductors and 13% off for the holes of nine, which were mostly too light."}, "notes": ["A carrier's mass is the harmonic mean over directions.", "The distance to the next band is the least at one k-point, among the states within 0.1 eV of the edge.", "Coordinates of k are in the reciprocal axes of the conventional cell.", "The remaining notes are on the crystal's structure and ground state.", "The gap in r²SCAN is typically 20 to 30% too narrow, by our tests."], "structure": {"cell": {"a": 7.752, "b": 5.064, "c": 6.596, "beta": 93.52}, "sites": [["Li", "2a", 0, 0, 0], ["Al", "2c", 0, 0, 0.5], ["S", "4i", 0.3418, 0, 0.273], ["O", "4i", 0.2307, 0, 0.447], ["O", "4i", 0.2459, 0, 0.0799], ["O", "8j", 0.0442, 0.2615, 0.7079]], "relaxed_in": "r²SCAN", "starting_structure": "a calculated one, made by putting other elements into a structure from the Materials Project or the Crystallography Open Database and relaxing it with the learned potential PET-OMat"}, "values": {"electron_mass_mₑ": 0.59, "electron_masses_by_direction_mₑ": {"along b": 0.44, "at 16° from [10−1]": 0.64, "at 23° from the normal to the ab plane": 0.79}, "electron_density_of_states_mass_mₑ": 0.6, "effective_density_of_conduction_states_at_300_K_per_cm3": 1.2e+19, "conduction_bottom_at": "Γ", "distance_to_the_next_conduction_band_eV": 1.43, "hole_mass_mₑ": 2.1, "hole_masses_by_direction_mₑ": {"along b": 1.4, "at 19° from [101]": 1.9, "at 10° from [10−1]": 6.0}, "hole_density_of_states_mass_mₑ": 2.4, "effective_density_of_valence_states_at_300_K_per_cm3": 9.4e+19, "valence_top_at": "zone-boundary point k = (1, 0, 0)", "distance_to_the_next_valence_band_eV": 0.35}, "ground_state": {"method": "r²SCAN", "program": "dft", "energy_above_hull_meV_per_atom": 18, "magnetic_order": "none"}, "run_times": {"this_property": ["r²SCAN single point with band energies (12 atoms, 75 k-points, bands at 115 k-points): 11 s on 4 vCPUs (Intel Xeon).", "r²SCAN single point with band energies, 4 runs (12 atoms, 75 k-points): from 6 s (bands at 293 k-points) to 9 s (bands at 320 k-points) on 16 vCPUs (Intel Xeon), summing to 30 s.", "BoltzTraP2, band interpolation and Boltzmann transport (12 atoms, 3 bands, 621 irreducible k-points): 8 s on 4 vCPUs (Intel Xeon).", "Together these used 9.3 vCPU-minutes."]}}